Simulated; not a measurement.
{"formula": "Li2PtSb", "space_group": "F-43m", "property": "orbital make-up of the electronic states", "method": {"name": "r²SCAN, with Löwdin's projections of the states", "program": "our DFT code", "known_error": "In our tests on 61 crystals, our DFT code and VASP agreed within 0.05 eV on a centre and 1 point on a share nine times in ten, but another choice of orbitals often changes a share by 10 to 60% of itself, and typically moves a centre by 0.1 eV, or by 0.3 for an early metal's d and 0.7 for a metal's p."}, "notes": ["Our DFT code projects the states on free atoms' orbitals, made orthogonal by Löwdin's method, and our own script averages over energy, so counts and shares are approximate.", "A shell's centre is the mean energy of the middle 80% of its filled states, over all its element's atoms, and its marks are the means around their 10% and 90% points. Its count includes its share of the bonds, so a formally empty shell has one too.", "Energies are from the Fermi level, and states are counted down to −12 eV, or −17 for Sb 5s and Sb 5p. A shell may have gaps between its marks, so its centre is a mean and needn't be a level. Weight in a distant band can pull a mark far out, and the centre too.", "Densities of states are of both spins, and are converged to about 5%, except beside narrow peaks and in dips. Those at the Fermi level are averaged over about 0.1 eV, so beside a steep edge they take in its tail.", "The rest of the states lies in shells that aren't named, such as most elements' outer s, or in no orbital, as between the atoms. Most metals' empty p shells aren't projected on, so their neighbours' counts and shares take in part of that weight.", "These states are calculated without spin–orbit coupling, which would split Pt 5d and Sb 5p."], "values": {"filled_shells": {"Pt 5d": {"electrons_per_atom": 9.3, "centre_eV": -3.29, "lower_mark_eV": -4.8, "upper_mark_eV": -1.5}, "Sb 5s": {"electrons_per_atom": 1.6, "centre_eV": -10.2, "lower_mark_eV": -11.0, "upper_mark_eV": -5.0}, "Sb 5p": {"electrons_per_atom": 4.0, "centre_eV": -3.67, "lower_mark_eV": -5.8, "upper_mark_eV": -0.6}}, "states_at_the_fermi_level_per_eV_per_atom": 0.3, "mean_states_per_eV_per_atom_in_ranges_from_the_fermi_level": {"−1.5 to 0 eV": 0.38, "−0.3 to 0 eV": 0.32, "0 to 0.3 eV": 0.27, "0 to 1.5 eV": 0.15}, "shares_at_the_fermi_level_percent": {"Sb 5p": 50, "Pt 5d": 30, "Sb 5s": 3, "the rest": 17}, "states_at_the_fermi_level_per_eV_per_atom_of_its_element": {"Pt 5d": 0.36, "Sb 5s": 0.035, "Sb 5p": 0.6}}, "structure": {"cell": {"a": 6.309}, "sites": [["Li", "4a", 0, 0, 0], ["Li", "4c", 0.25, 0.25, 0.25], ["Pt", "4b", 0.5, 0.5, 0.5], ["Sb", "4d", 0.75, 0.75, 0.75]], "relaxed_in": "r²SCAN", "starting_structure": "a calculated one from the Materials Project"}, "ground_state": {"method": "r²SCAN", "program": "our DFT code", "energy_above_hull_meV_per_atom": 0, "magnetic_order": "none"}, "notes_on_the_results": {"notes": ["Within 1.5 eV of the Fermi level the density of states, per eV and atom and averaged over about 0.1 eV, is highest (0.45) at −1.15 eV. Within 1.5 eV of the Fermi level it is lowest (0.059) at the upper end of that range."]}, "run_times": {"this_property": ["Our DFT code, r²SCAN single point with density of states (4 atoms, 10×10×10 k-mesh, 18×18×18 k-mesh for the density of states): 13 s on 4 vCPUs (AMD EPYC)."]}}